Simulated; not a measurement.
{"series": "Ru(cyclo[C(C(CH3)2)CHCHC(CH3)CHCH])* → Ru* + cyclo[C(C(CH3)2)CHCHC(CH3)CHCH]*, on the clean faces of conductors", "what_changes": "the face", "about": "These values are gathered from the members' own records, and the series may have further members that aren't given here. A pair of members is compared in the methods that have both. The methods disagree on it if two put it in opposite orders, each by more than any stated margin, and it's otherwise too close to tell if one is within that margin. Signs are counted likewise. A percentage is null where the mean size is within the margin. Agreement between methods doesn't show that they're right.", "quantities": [{"quantity": "the reaction's energy, in eV", "methods_and_checks": ["Plane-wave PAW DFT. rev-vdW-DF2 made the structures and vibrations, from starts that learned potentials proposed, and r²SCAN+rVV10, optB88-vdW and RPBE are single points on those structures. optB88-vdW is close kin to rev-vdW-DF2, so their agreement shows little, and RPBE has no dispersion, so it binds large fragments too weakly. A star marks what is adsorbed. Each fragment is alone in its cell on a clean face, where a film that grows is crowded and rough. Energies are electronic, with no zero-point energy unless they say so. Against 9 binding energies of H, O and small molecules on Ru, Rh and Ir, derived from measurements, the mean absolute error was 0.33 eV (29% of the mean size) in rev-vdW-DF2, 0.49 (43%) in r²SCAN+rVV10, 0.33 (29%) in optB88-vdW and 0.29 (25%) in RPBE. In rev-vdW-DF2, all of them were too strong. RPBE's error is mostly that of NH₃ and two alkanes, which it binds too weakly or not at all. In rev-vdW-DF2, 7 differences between them of over 0.2 eV (0.61 on average) were 25% off, and 100% had the right sign. So rev-vdW-DF2 missed our pass mark (0.2 eV and 25%, with differences under 50% off and 85% right in sign). Trends between faces are barely tested. No measured case had a halogen, a precursor or a large ligand, or was on Mo or a compound. In all 26 whole reactions that were checked against tabulated enthalpies (of metal halides, carbonyls and RuO₄), all four methods put the way from the gaseous precursor to the film too far uphill, by a mean 1.6 to 1.9 eV a molecule (47% to 57% of the mean size). Their spread doesn't show this error, and how it's shared among the steps is unknown."], "members": [{"member": "Ru(0001)", "note": "Ru(cyclo[C(C(CH3)2)CHCHC(CH3)CHCH])* has a ring that lies on the slab, and holds its Ru by only one carbon, so it's well on the way to splitting.", "rev-vdW-DF2": -0.47, "r²SCAN+rVV10": -0.48, "optB88-vdW": -0.48, "RPBE": -0.35}, {"member": "Ru(10-11)", "note": "Ru(cyclo[C(C(CH3)2)CHCHC(CH3)CHCH])* has a ring that lies on the slab, and holds its Ru by only one carbon, so it's well on the way to splitting.", "rev-vdW-DF2": -0.16, "r²SCAN+rVV10": -0.08, "optB88-vdW": -0.2, "RPBE": -0.1}], "agreement": {"margin": 0.05, "all methods but RPBE": {"on_each_member's_sign": {"agree": 2, "disagree": 0}, "on_each_pair's_order": {"agree": 1, "disagree": 0}}, "all methods": {"on_each_member's_sign": {"agree": 2, "disagree": 0}, "on_each_pair's_order": {"agree": 1, "disagree": 0}}, "r²SCAN+rVV10 against rev-vdW-DF2": {"on_each_member's_sign": {"agree": 2, "disagree": 0}, "on_each_pair's_order": {"agree": 1, "disagree": 0}, "mean_difference": 0.035, "mean_absolute_difference_as_percent_of_the_mean_size": 14.3, "mean_absolute_difference_in_changes_between_members_as_percent_of_their_mean_size": 29.0}, "optB88-vdW against rev-vdW-DF2": {"on_each_member's_sign": {"agree": 2, "disagree": 0}, "on_each_pair's_order": {"agree": 1, "disagree": 0}, "mean_difference": -0.025, "mean_absolute_difference_as_percent_of_the_mean_size": 7.9, "mean_absolute_difference_in_changes_between_members_as_percent_of_their_mean_size": 9.7}, "RPBE against rev-vdW-DF2": {"on_each_member's_sign": {"agree": 2, "disagree": 0}, "on_each_pair's_order": {"agree": 1, "disagree": 0}, "mean_difference": 0.09, "mean_absolute_difference_as_percent_of_the_mean_size": 28.6, "mean_absolute_difference_in_changes_between_members_as_percent_of_their_mean_size": 19.4}}}, {"quantity": "the barrier, as the rise from the reactants to the highest of them, the top and the products, in eV", "methods_and_checks": ["Plane-wave PAW DFT. rev-vdW-DF2 made the structures and vibrations, from starts that learned potentials proposed, and r²SCAN+rVV10, optB88-vdW and RPBE are single points on those structures. optB88-vdW is close kin to rev-vdW-DF2, so their agreement shows little, and RPBE has no dispersion, so it binds large fragments too weakly. A star marks what is adsorbed. Each fragment is alone in its cell on a clean face, where a film that grows is crowded and rough. Energies are electronic, with no zero-point energy unless they say so. Against 15 barriers of small molecules on Ru, Rh, Ir and NiAl, derived from measurements (three are those of functionals that match molecular beams, one of them RPBE), the mean absolute error was 0.41 eV (46% of the mean size) in rev-vdW-DF2, 0.50 (55%) in r²SCAN+rVV10, 0.35 (39%) in optB88-vdW and 0.16 (18%) in RPBE. On average rev-vdW-DF2 put the 7 from the gas 0.56 eV (77%) too low, the 5 splittings on the surface 0.29 eV (31%) too low and the 3 recombinations 0.28 eV (22%) too high. In rev-vdW-DF2, 29 differences between them of over 0.2 eV (0.87 on average) were 58% off, and 86% had the right sign. So rev-vdW-DF2 missed our pass mark (0.2 eV and 25%, with differences under 50% off and 85% right in sign). RPBE met it. Trends between faces are barely tested. No measured case had a halogen, a precursor or a large ligand, or was on Mo or a silicide. In all 26 whole reactions that were checked against tabulated enthalpies (of metal halides, carbonyls and RuO₄), all four methods put the way from the gaseous precursor to the film too far uphill, by a mean 1.6 to 1.9 eV a molecule (47% to 57% of the mean size). Their spread doesn't show this error, and how it's shared among the steps is unknown."], "members": [{"member": "Ru(0001)", "note": "Ru(cyclo[C(C(CH3)2)CHCHC(CH3)CHCH])* has a ring that lies on the slab, and holds its Ru by only one carbon, so it's well on the way to splitting. ", "rev-vdW-DF2": 0.39, "r²SCAN+rVV10": 0.43, "optB88-vdW": 0.38, "RPBE": 0.58}, {"member": "Ru(10-11)", "note": "Ru(cyclo[C(C(CH3)2)CHCHC(CH3)CHCH])* has a ring that lies on the slab, and holds its Ru by only one carbon, so it's well on the way to splitting.", "r²SCAN+rVV10": 1.3, "optB88-vdW": 1.22, "RPBE": 1.4}]}]}